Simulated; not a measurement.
{"formula": "TbCr6Ge6", "space_group": "Amm2", "property": "electric field gradients and quadrupole couplings", "method": {"name": "r²SCAN", "program": "our DFT code", "known_error": "In our tests on 74 crystals, none a known magnet or with a U, 83 quadrupole couplings lay typically 10% from the measured ones, but small ones can be far off, and in four salts with nearly degenerate d orbitals Fe's Mössbauer splittings were mostly 1.6 to 3 times too large."}, "notes": ["The gradients are for atoms at rest. Vzz is the tensor's principal value of largest size. A coupling is the size of eQVzz/h, for the isotope's tabulated quadrupole moment Q (Stone, IAEA, INDC(NDS)-0833, 2021). A site's number counts its element's sites in the structure's order.", "The gradients are those of the magnetic state, whose order, uneven filling of the orbitals or slight distortion can give a site a gradient or an asymmetry that the structure's symmetry forbids. Where it makes a site's atoms differ, the largest is given. An NQR line leaves out the hyperfine field of that order, which would split it.", "In our tests on five metals of lanthanides with 4f in the core, each relaxed in both codes, our DFT code's and VASP's gradients at atoms other than the lanthanide and Pt differed by up to a quarter, and small ones and their asymmetries by more.", "Any hyperfine field from the 4f moments of Tb is left out.", "The remaining notes are on the crystal's structure and ground state.", "Tb is calculated as trivalent, with its 4f electrons held in the core, so their moment and levels are left out. Its PAW file is pslibrary's, regenerated with an added f projector that was set by agreement with VASP.", "r²SCAN can give a metal moments that are too large, or that the real one lacks, and can choose the wrong order.", "r²SCAN's large moments on Cr made several metals' volumes over 5% too large in our tests."], "caution": "Some of these results are doubtful; see the notes after them.", "structure": {"cell": {"a": 8.282, "b": 9.384, "c": 5.304}, "sites": [["Tb", "2a", 0, 0, 0], ["Cr", "4c", 0.2528, 0, 0.4799], ["Cr", "8f", 0.251, 0.2437, 0.2623], ["Ge", "4c", 0.3475, 0, 0.9803], ["Ge", "4d", 0, 0.1622, 0.5073], ["Ge", "4e", 0.5, 0.1646, 0.5145]], "relaxed_in": "r²SCAN", "starting_structure": "a calculated one from the Materials Project"}, "values": {"sites": {"Tb": {"Vzz_1e21_V_per_m2": null}, "Cr1": {"Vzz_1e21_V_per_m2": -2.07, "asymmetry": 0.34, "Vzz_axis": "along b", "isotope": "53Cr", "quadrupole_coupling_size_MHz": 7.52, "highest_NQR_line_MHz": 3.83}, "Cr2": {"Vzz_1e21_V_per_m2": -2.9, "asymmetry": 0.17, "Vzz_axis": "at 26° to its shortest bond (to Cr)", "isotope": "53Cr", "quadrupole_coupling_size_MHz": 10.5, "highest_NQR_line_MHz": 5.28}, "Ge1": {"Vzz_1e21_V_per_m2": -4.5, "asymmetry": 0.58, "isotope": "73Ge", "quadrupole_coupling_size_MHz": 21.3, "highest_NQR_line_MHz": 3.46}, "Ge2": {"Vzz_1e21_V_per_m2": -9.35, "asymmetry": 0.58, "isotope": "73Ge", "quadrupole_coupling_size_MHz": 44.3, "highest_NQR_line_MHz": 7.18}, "Ge3": {"Vzz_1e21_V_per_m2": -14.4, "asymmetry": 0.16, "isotope": "73Ge", "quadrupole_coupling_size_MHz": 68.5, "highest_NQR_line_MHz": 11.4}}}, "ground_state": {"method": "r²SCAN", "program": "our DFT code", "energy_above_hull_meV_per_atom": 0, "magnetic_order_without_4f_moments": "antiferromagnetic"}, "notes_on_the_results": {"notes": ["In 10²¹ V/m², Vzz comes out as +3.8 (asymmetry 0.49) at Tb. That isn't given as a value, since the 4f electrons are frozen as a round shell, which leaves out their own gradient.", "By Löwdin's projections, Cr1's d orbitals hold 5.10 electrons, and dxy + dx²−y² − (dxz + dyz)/2 − dz² is −0.01, with z along the axis of Vzz; Cr2's d orbitals hold 5.07 electrons, and dxy + dx²−y² − (dxz + dyz)/2 − dz² is −0.07, with z along the axis of Vzz. These counts move charge from anions to cations, so they compare only between sites with like neighbours, and to about 0.03 electron. A positive imbalance makes Vzz more positive, but uneven p orbitals, which aren't counted, often outweigh it.", "At Ge1, Ge2 and Ge3, a coarser mesh of k-points may change the gradient by up to a quarter, or by 0.04 × 10²¹ V/m² where it is small.", "The remaining notes are on the crystal's structure and ground state.", "The crystal's relaxation began in space group P6/mmm with 13 atoms in the primitive cell, and didn't keep that symmetry.", "A non-collinear magnetic order, of which none was calculated, is likely to be lower."]}, "run_times": {"this_property": ["Our DFT code, r²SCAN single point with electric field gradients, 2 runs (26 atoms, spin-polarised): 62 s (144 k-points) and 91 s (240 k-points) on 16 vCPUs (AMD EPYC).", "Our DFT code, r²SCAN single point (26 atoms, 224 k-points, spin-polarised): 2.7 min on 16 vCPUs (AMD EPYC).", "Together these used 83 vCPU-minutes."]}}